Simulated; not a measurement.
{"formula": "Ag2TeS3", "space_group": "Cmc2_1", "property": "point defect", "of": {"defect": "Te vacancy"}, "method": {"name": "r²SCAN+rVV10 supercell at one k-point, searched from several starting structures in PBEsol, corrected for its size, and set against HSE06's band edges", "program": "VASP 6.6.1, with our DFT code for the band edges and the permittivity, and pydefect 0.10.1 for the correction"}, "notes": ["Charges from +2 to −4 were calculated, in a supercell of 48 atoms whose images lie 10.7 Å apart. There, at one mean-value k-point, away from Γ, VASP relaxed 18 defect structures with PBEsol, and then, with r²SCAN+rVV10, the best at each charge that the defect held. A relaxation stops, often at its first step in the second functional, once it is predicted to gain under 4 meV more in the first or 8 meV in the second, and that gain is counted. One that runs out of steps may have up to 50 meV left. The size correction (after Kumagai and Oba) uses a static permittivity of 8.1 to 11.6 by axis.", "Only the nearest neighbours are listed, so longer bonds may be left out.", "The remaining notes are on the crystal's structure and ground state.", "r²SCAN+rVV10 puts Cu's and Ag's filled d levels too high, so such a compound's gap is typically 0.6 to 1.1 eV too narrow, and can close."], "caution": "Some of these results are doubtful; see the notes after them.", "structure": {"cell": {"a": 11.06, "b": 8.575, "c": 6.36}, "sites": [["Ag", "8b", 0.1581, 0.1452, 0], ["Te", "4a", 0, 0.2896, 0.4658], ["S", "4a", 0, 0.3168, 0.838], ["S", "8b", 0.1772, 0.1384, 0.4011]], "relaxed_in": "r²SCAN+rVV10", "starting_structure": "a calculated one from the Alexandria database"}, "values": {"stable_charges": null, "transition_levels": null, "formation_energy_with_fermi_level_at_valence_band_top_eV": null, "formation_energy_with_fermi_level_in_mid_gap_eV": null}, "ground_state": {"method": "r²SCAN+rVV10", "program": "our DFT code", "energy_above_hull_meV_per_atom": 56, "magnetic_order": "none"}, "notes_on_the_results": {"notes": ["The band edges are HSE06's, by our DFT code, 2.3 eV apart. Aligned by the mean electrostatic potential, HSE06's valence-band top lies 0.44 eV below r²SCAN+rVV10's, and its conduction-band bottom 0.20 eV above r²SCAN+rVV10's, whose gap is 1.62 eV with the supercell's settings. These values leave out spin–orbit coupling, which narrows the ground state's gap by 0.06 eV. Unless it is said below, a deep level stays put while those edges move, so its depth changes by that edge's shift.", "The defect's levels aren't settled, since at a charge of 0, −1, −2 and −4 the whole cell rearranged. Started from the same rearrangement, the perfect supercell falls by 0.11 eV in PBEsol, so at the search's rough settings the crystal itself isn't stable.", "The study goes on without counting those runs of the defect, so none of the numbers below is settled. That leaves no calculated state at a charge of −1, −2 and −4, though one there may be stable. It may lie far lower, so any formation energy below may be far too high, and any charge beyond those that were calculated is a guess. As the Fermi level rises through the gap, the defect's charge goes from +2 to +1, then 0. (+2/+1) lies 0.07 eV above the valence-band top and 2.19 eV below the conduction-band bottom. (+1/0) lies 0.69 eV above the valence-band top and 1.57 eV below the conduction-band bottom.", "At a charge of 0, one S atom nearby moves 1.9 Å, into the empty site, and then has 2 S at 2.10 Å. At a charge of +1, with one unpaired electron and 64% of the atoms' spin on three S, one S atom nearby moves 2.2 Å, into the empty site, and then has 2 S at 2.02 Å. At a charge of +2, one S atom nearby moves 2.5 Å, into the empty site, and then has 2 S at 2.00 Å.", "Formation energy, not settled: 1.10 eV with the Fermi level in mid-gap (0.34 eV at the valence-band top and 1.10 eV at the conduction-band bottom), under the conditions of growth that favour the defect most, with a chemical potential, counted from the element at 0 K, of 0.00 eV for Te, in equilibrium with elemental Te. These energies put the crystal 51 meV per atom above its competing phases of other formulas, so it is taken as level with them, which narrows the chemical potentials' range or fixes them.", "At a charge of +1 the defect can capture an electron from the conduction-band bottom, which frees 1.57 eV. Its luminescence isn't settled, since its levels aren't, so these numbers are only for information. The atoms then rearrange, by 23.2 amu^½ Å in mass-weighted distance, and give 0.29 eV to phonons, so the emission peaks at 1.28 eV. Of that relaxation, 0.08 eV is the correction for the cell's size, mostly for the ions' polarisation beyond it. The motion and its forces are only those within the cell. An atom moves by 1.5 Å or more, so that distance is too long if a like site lies nearer. By the forces that set off that motion, the phonons' mean energy is 31 meV, and so the Huang–Rhys factor is 9.2. That makes the band 0.22 eV wide at half its height in the cold, and 0.30 eV at 300 K. The two states' parabolas cross 1.4 eV up, which is the classical barrier to capture without light. Any error in HSE06's gap passes into these energies.", "At a charge of 0, −2 and −4 at least one starting structure didn't settle, or rearranged the whole cell, and is left out. At a charge of −2 or above, the vacancy's holes can bond the anions around it in many ways. So further starting structures brought those anions together, or moved one towards the empty site. The most promising new structures, if any, were also relaxed in r²SCAN+rVV10, and count where it finds them clearly lower. A still lower one isn't ruled out. That near the valence-band top, and at so high a charge, (+2/+1) may not lie in the gap at all, given the error of the correction for the cell's size.", "These further numbers aren't settled. States at a charge of 0, −1, −2 and −4 aren't counted, since the whole cell rearranged. If they are counted, then by r²SCAN+rVV10's own states, at +2, +1, 0, −1, −2 and −4, (+1/0) lies 0.14 eV above the valence-band top, (0/−2) lies 0.82 eV below the conduction-band bottom, (−2/−4) lies 0.26 eV below the conduction-band bottom and the uncounted state at a charge of −1 misses being stable by 0.48 eV. A rearranged cell's energy may include the 0.11 eV that the perfect supercell gains too. The formation energy in mid-gap is then 0.55 eV, under the conditions of growth that favour the defect most.", "The remaining notes are on the crystal's structure and ground state.", "The crystal lies 56 meV per atom above another structure of this formula, a measured one (COD 1509712) in space group Cc."], "on_the_method": {"known_error": "This sort of defect wasn't checked systematically, but donors' levels deeper than 0.1 eV were 0.4 eV from measured ones on average, and anion vacancies' 0.6 eV; formation energies were 0.5 eV off for Schottky and Frenkel pairs, nearly all in halides, and a like calculation of neutral oxygen vacancies was 0.8 eV off."}}, "run_times": {"this_property": ["Our DFT code, r²SCAN single point, 2 runs (12 atoms): 11 s (36 k-points) and 21 s (144 k-points) on 4 vCPUs (AMD EPYC).", "Our DFT code, r²SCAN single point with band energies, 4 runs (12 atoms): from 14 s (36 k-points, bands at 7 k-points) to 30 s (105 k-points, bands at 4 k-points) on 4 vCPUs, summing to 89 s.", "Our DFT code, HSE06 single point with band energies (12 atoms, 36 k-points, bands at 5 k-points): 2.5 min on 16 vCPUs (Intel Xeon).", "Our DFT code, r²SCAN DFPT Γ-point phonons, permittivity and Born charges with their ground state (12 atoms, 75 k-points, further k-points of its own for the field's response): 45 s on 16 vCPUs (AMD EPYC).", "pydefect, finite-size charge corrections, 23 runs: 1 to 4 s each on 4 vCPUs, summing to 50 s.", "Its runs, timed or not, include those on the perfect crystal, and any on an element, but not those behind its hull of competing phases."]}}